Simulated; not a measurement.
{"material": "amorphous Ta₈₇Hf₁₃ oxide", "family": "optical oxide films and glasses", "design": {"base": "Ta", "second": "Hf", "second_percent": 13, "third": null, "third_percent": 0, "fourth": null, "fourth_percent": 0}, "nominal_atomic_percent": {"Hf": 3.78, "O": 70.89, "Ta": 25.33}, "method": "One cell of this glass, which learned potentials quenched from the melt and DFT then relaxed. One cell's values scatter about the glass's. Springs kept the hot anions from pairing. So fast a quench leaves more disorder than a real glass has, and the composition may really crystallise or unmix. VASP then calculated the cells in r²SCAN+rVV10 at one k-point, without spin. A cell counts as relaxed if no force is over 0.15 eV/Å. A learned potential proposes how the ions follow a strain or a field, and directions in which it slides are pinned. That can leave one cell's modulus a fifth too high. The moduli are Voigt's averages, an upper bound. Neighbours are counted within 1.32 times the cation's usual distance to its three nearest anions, and their means are over the cations. The mean bond length averages each kind of bond's median. The formation energy is from the elements' crystals and molecules, whose runs had their own cutoff and k-meshes, with no correction. The electrons' responses are plain r²SCAN's. The spectrum is of independent electrons on a finer mesh, with the empty bands raised by HSE06's shift. Tauc's line is fitted where α is 30,000 to 200,000 per cm, and no gap is given where it ends well below the cells' lowest transitions. The index is at 633 nm, from ε∞ in a finite field, with that spectrum's dispersion.", "check_against_measurements": {"summary": "Against measurements on dense films and bulk glasses of oxides and oxynitrides, this method's mean error, and its root-mean-square error in a change, were: density 1% low and 5% (45 cases); Young's modulus 18% low and 21% (29 cases); index 1% high and 3% (34 cases); dielectric constant κ 3% low and 37% (76 cases); Tauc gap 13% low and 23% (31 cases, and 1 with no value). Over amorphous materials of all sorts, they were 1% high and 2% for 50 bond lengths, and 1% high and 13% for 53 coordination numbers. No formation energy or thermal conductivity was compared.", "properties": {"density": {"bar": "met", "least_change_taken_as_resolved": "12%"}, "Young's modulus": {"bar": "missed, with an error in a change of 21% (23% among films), against a bar of 11% and 64% for predicting no change", "least_change_taken_as_resolved": "26%"}, "refractive index": {"bar": "missed, with an error in a change of 4.1% among films, against a bar of 3.5% and 19% for predicting no change", "least_change_taken_as_resolved": "7%"}, "dielectric constant κ": {"bar": "missed, with an error in a change of 37% (45% among films), against a bar of 15% and 90% for predicting no change", "least_change_taken_as_resolved": "57%"}, "Tauc gap": {"bar": "missed, with an error in a change of 23%, against a bar of 9% and 39% for predicting no change", "least_change_taken_as_resolved": "26%"}, "mean bond length": {"bar": "missed, with an error in a change of 2.7% among films, against a bar of 2% and 22% for predicting no change", "least_change_taken_as_resolved": "4%"}, "mean coordination number": {"bar": "missed, with an error in a change of 13% (15% among films), against a bar of 10% and 69% for predicting no change", "least_change_taken_as_resolved": "17%"}}}, "atoms_in_the_cell": {"Hf": 4, "O": 73, "Ta": 26}, "density_g_per_cm3": 8.077, "youngs_modulus_gpa": 123.117, "mean_coordination": 5.933, "mean_bond_length_angstrom": 1.993, "formation_energy_ev_per_atom": -3.12, "static_dielectric_constant": 19.031, "refractive_index": 2.143, "tauc_gap_ev": 4.568, "bulk_modulus_gpa": 110.673, "shear_modulus_gpa": 46.827, "electronic_dielectric_constant": 4.407, "hse06_gap_between_levels_at_gamma_ev": 4.555, "failures": [], "structure_from_the_learned_potential": {"cubic_cell_side_angstrom": 11.118, "positions_angstrom": {"Hf": [[9.432, 4.256, 2.58], [0.954, 10.131, 0.007], [9.082, 4.516, 6.061], [11.075, 6.03, 10.69]], "O": [[8.284, 8.478, 3.696], [5.273, 9.854, 10.829], [11.076, 3.09, 2.851], [10.397, 9.589, 4.043], [9.509, 2.814, 9.209], [5.718, 5.61, 4.289], [5.739, 4.334, 1.742], [2.151, 5.849, 6.083], [10.195, 2.451, 5.599], [2.727, 0.101, 0.631], [5.909, 9.797, 7.89], [8.591, 0.498, 3.571], [10.186, 5.147, 4.278], [7.095, 10.191, 1.903], [2.264, 9.413, 4.247], [3.366, 4.439, 8.378], [6.859, 0.399, 6.108], [5.508, 1.538, 0.833], [4.704, 5.522, 10.419], [10.592, 10.376, 1.722], [7.971, 2.768, 6.817], [4.568, 9.563, 2.915], [1.652, 6.268, 0.658], [1.668, 9.103, 1.765], [4.491, 3.711, 4.415], [7.867, 2.942, 2.052], [6.425, 6.926, 8.576], [5.841, 8.243, 5.064], [2.179, 9.64, 9.592], [3.636, 2.173, 10.019], [4.534, 5.947, 6.526], [10.993, 5.055, 6.663], [2.249, 2.033, 5.001], [11.114, 0.944, 7.953], [3.681, 5.681, 2.217], [6.242, 7.574, 0.026], [7.432, 3.848, 10.563], [4.36, 2.078, 6.81], [3.969, 7.81, 1.002], [7.783, 9.165, 9.386], [6.209, 2.022, 4.253], [6.239, 2.05, 9.173], [5.887, 4.281, 8.226], [3.729, 1.688, 2.93], [3.511, 7.231, 4.101], [1.505, 3.012, 7.264], [0.659, 11.02, 5.471], [4.1, 7.787, 8.912], [8.917, 8.906, 6.982], [8.508, 5.005, 7.942], [10.924, 7.631, 5.603], [2.014, 4.568, 4.028], [8.569, 1.152, 11.083], [8.171, 3.429, 4.442], [2.357, 3.044, 1.337], [4.38, 10.978, 5.138], [0.546, 4.578, 9.443], [9.234, 11.116, 6.08], [0.108, 8.153, 10.829], [10.239, 10.168, 9.909], [9.362, 6.747, 9.879], [8.043, 6.177, 5.565], [1.612, 6.764, 8.533], [0.409, 0.994, 10.76], [0.958, 6.944, 3.283], [7.767, 5.427, 3.032], [8.828, 8.599, 1.068], [6.117, 7.354, 2.398], [10.115, 5.173, 1.04], [1.261, 0.865, 2.935], [8.408, 0.448, 8.569], [0.643, 9.237, 7.435], [3.327, 8.822, 6.599]], "Ta": [[4.624, 2.777, 8.505], [6.399, 3.946, 3.479], [0.934, 10.225, 3.251], [5.146, 6.096, 1.008], [1.744, 2.8, 3.124], [7.819, 3.474, 8.638], [2.261, 8.49, 8.155], [3.744, 5.5, 4.835], [3.577, 1.664, 0.768], [4.108, 9.097, 4.837], [9.305, 8.509, 10.42], [10.074, 1.031, 9.624], [0.571, 1.627, 6.313], [8.138, 1.439, 5.166], [7.711, 10.359, 7.43], [7.132, 7.073, 4.205], [2.404, 7.183, 2.008], [1.456, 4.812, 7.865], [0.573, 6.095, 4.913], [7.197, 2.283, 0.414], [8.894, 9.916, 2.587], [5.63, 9.069, 1.466], [5.867, 8.671, 9.443], [10.496, 9.481, 6.068], [4.863, 5.977, 8.423], [4.262, 1.678, 4.792]]}}, "structure_relaxed_by_dft": {"cubic_cell_side_angstrom": 11.063, "positions_angstrom": {"Hf": [[9.384, 4.261, 2.503], [0.947, 10.096, 0.014], [9.04, 4.486, 6.018], [0.008, 6.021, 10.559]], "O": [[8.165, 8.509, 3.714], [5.175, 9.86, 10.755], [11.007, 3.084, 2.816], [10.313, 9.506, 4.01], [9.534, 2.836, 9.13], [5.684, 5.563, 4.234], [5.694, 4.276, 1.676], [2.154, 5.822, 6.107], [10.146, 2.421, 5.573], [2.72, 0.06, 0.662], [5.829, 9.798, 7.828], [8.554, 0.516, 3.541], [10.132, 5.093, 4.245], [7.061, 10.191, 1.812], [2.254, 9.323, 4.207], [3.378, 4.411, 8.354], [6.806, 0.409, 6.078], [5.483, 1.51, 0.873], [4.75, 5.488, 10.345], [10.544, 10.339, 1.708], [7.93, 2.772, 6.796], [4.575, 9.5, 2.936], [1.668, 6.266, 0.62], [1.643, 9.044, 1.749], [4.473, 3.665, 4.372], [7.809, 2.959, 2.021], [6.418, 6.969, 8.475], [5.787, 8.151, 5.074], [2.173, 9.617, 9.532], [3.613, 2.14, 9.994], [4.552, 5.891, 6.489], [10.953, 4.981, 6.628], [2.254, 2.01, 4.988], [0.01, 0.89, 7.916], [3.669, 5.65, 2.194], [6.226, 7.601, 11.063], [7.516, 3.927, 10.528], [4.391, 2.063, 6.802], [3.957, 7.774, 0.98], [7.71, 9.188, 9.346], [6.183, 1.989, 4.216], [6.234, 2.103, 9.316], [5.895, 4.249, 8.19], [3.712, 1.638, 2.923], [3.477, 7.17, 4.083], [1.534, 2.944, 7.233], [0.646, 10.921, 5.403], [4.045, 7.712, 8.887], [8.838, 8.829, 6.97], [8.499, 5.039, 7.893], [10.867, 7.559, 5.583], [1.993, 4.54, 4.05], [8.544, 1.199, 11.04], [8.116, 3.418, 4.412], [2.353, 3.045, 1.338], [4.33, 10.899, 5.165], [0.586, 4.462, 9.429], [9.179, 11.049, 6.053], [0.102, 8.138, 10.76], [10.166, 10.14, 9.876], [9.33, 6.722, 9.778], [8.02, 6.153, 5.53], [1.483, 6.701, 8.575], [0.432, 1.021, 10.729], [0.926, 6.887, 3.247], [7.733, 5.422, 2.988], [8.791, 8.517, 1.088], [6.113, 7.328, 2.353], [10.112, 5.188, 0.993], [1.237, 0.87, 2.933], [8.357, 0.516, 8.517], [0.6, 9.181, 7.422], [3.252, 8.723, 6.582]], "Ta": [[4.601, 2.772, 8.512], [6.372, 3.892, 3.42], [0.905, 10.167, 3.253], [5.148, 6.084, 1.006], [1.723, 2.773, 3.105], [7.829, 3.517, 8.618], [2.202, 8.408, 8.147], [3.735, 5.449, 4.819], [3.566, 1.63, 0.816], [4.077, 9.023, 4.836], [9.238, 8.467, 10.365], [10.036, 1.052, 9.589], [0.574, 1.574, 6.279], [8.088, 1.442, 5.14], [7.674, 10.326, 7.413], [7.094, 7.025, 4.175], [2.386, 7.158, 2.007], [1.455, 4.737, 7.834], [0.586, 6.023, 4.885], [7.128, 2.307, 0.343], [8.828, 9.887, 2.554], [5.585, 9.058, 1.426], [5.787, 8.682, 9.371], [10.407, 9.388, 6.038], [4.901, 5.95, 8.377], [4.25, 1.652, 4.806]]}}, "run_times": ["melt and quench on the learned potential PET-MAD-S 1.6 (with VASP's single points, to correct its pressure), 6 runs (100 to 103 atoms): 5,307 to 13,793 s each on 4 vCPUs (AMD EPYC).", "r²SCAN+rVV10 relaxation in VASP, 6 runs (100 to 103 atoms): 647 to 2,402 s each on 16 vCPUs (AMD EPYC, Intel Xeon).", "r²SCAN response to a field in VASP, 4 runs (103 atoms): 2,523 to 3,669 s each on 16 vCPUs (AMD EPYC).", "r²SCAN+rVV10 force constants in VASP, 4 runs (103 atoms): 823 to 1,064 s each on 16 vCPUs (AMD EPYC).", "r²SCAN+rVV10 elastic constants in VASP, 6 runs (100 to 103 atoms): 1,241 to 3,061 s each on 16 vCPUs (AMD EPYC, Intel Xeon).", "HSE06 levels in VASP, 4 runs (103 atoms): 302 to 491 s each on 16 vCPUs (AMD EPYC).", "r²SCAN optical spectrum in VASP, 4 runs (103 atoms): 450 to 1,815 s each on 16 vCPUs (AMD EPYC).", "r²SCAN response to a field in VASP (again, by damped steps, as the Born charges had missed their sum rule) (103 atoms): 6,107 s on 16 vCPUs (AMD EPYC)."]}